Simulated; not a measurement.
{"formula": "Lu2Ge2O7", "space_group": "Fd-3m", "property": "relaxed structure and formation energy", "method": {"name": "r²SCAN", "program": "dft", "known_error": "On oxides and halides in our tests, it missed measured formation enthalpies by 0.07 eV per atom and volumes by 1% on average. Its competing phases and elements may have used one too. Put on one zero, their energies agreed within 0.13 meV per atom in nine of ten, but about one magnetic run in fifty ended in another state."}, "notes": ["A learned potential took the relaxation's first steps, and DFT finished it. No distortion of lower symmetry was looked for, except any that an order of spins or orbitals brings, so the crystal may be unstable against one.", "The hull is built from a list of measured and predicted phases of these elements, in the same method. Most of those were relaxed by a learned potential and then loosely by DFT, which in a few left the potential's cell as it was.", "A label such as O1 counts that element's sites, in the structure's order.", "The formation energy is relative to hcp Lu (ferromagnetic in r²SCAN, unlike the real metal; the moments lower that metal by about 25 meV per Lu atom), diamond Ge and O₂ molecules.", "The gap in r²SCAN is typically 20 to 30% too narrow, by our tests."], "structure": {"origin_choice": 2, "cell": {"a": 9.815}, "sites": [["Lu", "16c", 0, 0, 0], ["Ge", "16d", 0.5, 0.5, 0.5], ["O", "8a", 0.125, 0.125, 0.125], ["O", "48f", 0.4218, 0.125, 0.125]], "relaxed_in": "r²SCAN", "before_relaxation": {"source": "a guess, made by putting other elements into another crystal's structure, and relaxing or resizing it with learned potentials", "space_group": "Fd-3m", "origin_choice": 2, "cell": {"a": 9.797}, "sites": [["Lu", "16c", 0, 0, 0], ["Ge", "16d", 0.5, 0.5, 0.5], ["O", "8a", 0.125, 0.125, 0.125], ["O", "48f", 0.4217, 0.125, 0.125]]}}, "values": {"formation_energy_eV_per_atom": -2.836, "energy_above_hull_meV_per_atom": 0, "cohesive_energy_eV_per_atom": 6.14, "band_gap_eV": 4.11, "gap_is_direct": false, "least_direct_gap_eV": 4.46, "density_g_per_cm3": 8.53, "volume_Å3_per_atom": 10.74, "magnetic_order": "none", "dimensions_of_bonding": 3, "is_polar": false, "nearest_neighbours_Å": {"Ge–O": 1.9, "Lu–O": 2.12}, "neighbours": {"Lu": "8 O (2 at 2.12 and 6 at 2.42 Å, the nearest two 180° apart)", "Ge": "6 O at 1.90 Å [GeO₆ octahedron, angles 84 to 96°]", "O1": "4 Lu at 2.12 Å", "O2": "2 Ge at 1.90 Å (132° apart) and 2 Lu at 2.42 Å"}, "shortest_distances_of_other_pairs_Å": {"Lu–Lu": 3.47, "Lu–Ge": 3.47, "Ge–Ge": 3.47}, "lowest_mixture_of_other_formulas": [{"formula": "Lu6Ge4O17", "space_group": "P2/c", "share_of_atoms": 0.818, "formation_energy_eV_per_atom": -3.012, "structure_is_from": "the Materials Project"}, {"formula": "GeO2", "space_group": "P4_2/mnm", "share_of_atoms": 0.182, "formation_energy_eV_per_atom": -1.818, "structure_is_from": "the Materials Project"}], "energy_above_that_mixture_meV_per_atom": -41}, "measured": ["Measured on Lu2Ge2O7 (P41212): volume 12.57 Å³/atom (diffraction).", "Measured on Lu2Ge2O7 (P41212): volume 12.43 Å³/atom (diffraction)."], "notes_on_the_results": {"notes": ["Through its 8 O, Lu shares edges with 6 Lu and 6 Ge. Through its 6 O, Ge shares edges with 6 Lu, and corners with 6 Ge (Ge–O–Ge 132°).", "Another structure of this formula, a measured one (COD 1563634) in space group P4_12_12, lies 18 meV per atom above the crystal.", "The relaxed crystal is itself among the listed phases, one built by analogy with a form of Ho₂Ge₂O₇.", "No moments survive from a start with parallel spins.", "The band gap is indirect, from a point near k = (0.67, 0.67, 0) to Γ. The least direct gap lies at Γ. Here k is in the reciprocal axes of the conventional cell."]}, "run_times": {"relaxation_and_ground_state": ["The learned potential PET-MAD, first guess at the structure, which DFT may not use (22 atoms): 12 s on 4 vCPUs (AMD EPYC).", "r²SCAN single point, 2 runs (22 atoms): 8 s (4×4×4 k-mesh, spin-polarised) and 13 s (6×6×6 k-mesh) on 4 vCPUs.", "r²SCAN relaxation (22 atoms, 4×4×4 k-mesh, 5 steps): 12 s on 4 vCPUs (AMD EPYC).", "r²SCAN single point with band energies, 2 runs (22 atoms, 4×4×4 k-mesh): 9 s (bands at 9 k-points) and 13 s (bands at 21 k-points) on 4 vCPUs (AMD EPYC).", "Together these used 4.5 vCPU-minutes."]}}